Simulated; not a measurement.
{"formula": "ZrSnTe", "space_group": "I4/mmm", "property": "relaxed structure and formation energy", "method": {"name": "r²SCAN", "program": "dft", "known_error": "On compounds other than oxides and halides in our tests, it missed measured formation enthalpies by 0.06 eV per atom and volumes by 1.6% on average. Its competing phases and elements may have used any of our builds. Put on one zero, their energies agreed within 0.13 meV per atom in nine of ten, but about one magnetic run in fifty ended in another state."}, "notes": ["A learned potential took the relaxation's first steps, and DFT finished it. No distortion of lower symmetry was looked for, except any that an order of spins or orbitals brings, so the crystal may be unstable against one.", "The values with spin–orbit coupling rest on a further run, with no atom moved. All the others leave it out.", "The hull is built from a list of measured and predicted phases of these elements, in the same method. Most of those were relaxed by a learned potential and then loosely by DFT, which in a few left the potential's cell as it was.", "In our tests the cohesive energies of 22 transition metals missed by 0.4 eV per atom on average, and a compound carries its elements' errors in proportion.", "The states at the Fermi level are averaged over about 0.1 eV."], "caution": "Some of these results are doubtful; see the notes after them.", "structure": {"cell": {"a": 4.105, "c": 17.534}, "sites": [["Zr", "4e", 0, 0, 0.1328], ["Sn", "4c", 0, 0.5, 0], ["Te", "4e", 0, 0, 0.3088]], "relaxed_in": "r²SCAN", "before_relaxation": {"source": "a calculated one from the Alexandria database", "space_group": "I4/mmm", "cell": {"a": 4.111, "c": 17.601}, "sites": [["Zr", "4e", 0, 0, 0.1332], ["Sn", "4c", 0, 0.5, 0], ["Te", "4e", 0, 0, 0.3083]]}}, "values": {"formation_energy_eV_per_atom": -0.688, "energy_above_hull_meV_per_atom": 93, "cohesive_energy_eV_per_atom": 4.43, "band_gap_eV": 0.0, "states_at_fermi_level_per_eV_per_atom": 0.48, "unenhanced_sommerfeld_coefficient_mJ_per_K2_per_mol_of_atoms": 1.13, "density_g_per_cm3": 7.59, "volume_Å3_per_atom": 24.62, "magnetic_order": "none", "list_of_orders": [{"order": "parallel spins", "energy_meV_per_magnetic_atom": -1.5}, {"order": "no moments", "energy_meV_per_magnetic_atom": 0}], "formation_energy_with_spin_orbit_eV_per_atom": -0.685, "band_gap_with_spin_orbit_eV": 0.0, "states_at_fermi_level_with_spin_orbit_per_eV_per_atom": 0.47, "dimensions_of_bonding": 3, "is_polar": false, "nearest_neighbours_Å": {"Sn–Sn": 2.9, "Zr–Te": 3.08}, "neighbours": {"Zr": "5 Te (4 at 3.08 and 1 at 3.09 Å) and 4 Sn at 3.10 Å", "Sn": "4 Sn at 2.90 Å and 4 Zr at 3.10 Å", "Te": "5 Zr (4 at 3.08 and 1 at 3.09 Å) [TeZr₅ square pyramid]"}, "lowest_mixture_of_other_formulas": [{"formula": "ZrSn2", "space_group": "Fddd", "share_of_atoms": 0.5, "formation_energy_eV_per_atom": -0.434, "structure_is_from": "the Materials Project"}, {"formula": "ZrTe2", "space_group": "P-3m1", "share_of_atoms": 0.5, "formation_energy_eV_per_atom": -1.065, "structure_is_from": "the Materials Project"}], "energy_above_that_mixture_meV_per_atom": 62}, "measured": ["Measured on ZrSnTe (tetragonal, P4/nmm): density 7.826 g/cm³ (calculated from X-ray cell)."], "notes_on_the_results": {"notes": ["Through its 5 Te, Zr shares edges with 8 Zr, and corners with 4 Zr (Zr–Te–Zr 141°). That count leaves out Sn.", "The formation energy is relative to ω-Zr (lower in r²SCAN than its usual form), grey Sn and trigonal Te.", "The crystal lies 93 meV per atom above another structure of this formula, one from the Materials Project in space group P4/nmm. That structure has a formation energy of −0.781 eV per atom and 24.6 Å³ per atom, and is listed with 6 atoms in its primitive cell. On its own mesh of k-points, that structure's gap is zero in r²SCAN. The Materials Project or the COD lists a sample in that space group.", "This is the lowest state found from two collinear starts. The list's distances and energies, per Zr, are from rougher runs with fewer k-points, on the structure relaxed from parallel spins. With the two compared states relaxed and with the full k-points, none of them keeps its moments."]}, "run_times": {"relaxation_and_ground_state": ["The learned potential PET-MAD, first guess at the structure, which DFT may not use (6 atoms): 11 s on 4 vCPUs (AMD EPYC).", "r²SCAN single point, 7 runs (6 atoms): from 4 s (243 k-points, light settings) to 15 s (576 k-points, spin-polarised) on 4 vCPUs, summing to 61 s.", "r²SCAN relaxation (6 atoms, 243 k-points, 5 steps): 7 s on 4 vCPUs (AMD EPYC).", "r²SCAN relaxation (6 atoms, 576 k-points, 5 steps): 9 s on 16 vCPUs (Intel Xeon).", "r²SCAN single point with band energies (6 atoms, 400 k-points, bands at 157 k-points): 19 s on 4 vCPUs (Intel Xeon).", "r²SCAN single point with density of states (6 atoms, 147 k-points, 1,176-point k-mesh for the density of states): 14 s on 4 vCPUs (Intel Xeon).", "r²SCAN+SOC single point with density of states (6 atoms, 147 k-points, 1,176-point k-mesh for the density of states): 12 s on 16 vCPUs (Intel Xeon).", "Together these used 13 vCPU-minutes."]}}